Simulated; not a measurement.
{"formula": "BiCrGeO5", "space_group": "P-1", "property": "relaxed structure and formation energy", "method": {"name": "r²SCAN+U (U = 1 eV on Cr)", "program": "dft", "known_error": "On oxides and halides with a U in our tests, it missed measured formation enthalpies by 0.03 eV per atom and volumes by 1% on average. Its competing phases and elements may have used any of our builds. Put on one zero, their energies agreed within 0.13 meV per atom in nine of ten, but about one magnetic run in fifty ended in another state."}, "notes": ["A learned potential took the relaxation's first steps, and DFT finished it. No distortion of lower symmetry was looked for, except any that an order of spins or orbitals brings, so the crystal may be unstable against one.", "The values with spin–orbit coupling rest on a further run, with no atom moved and the spins started along c. All the others leave it out. In our tests on four compounds of Pb, formation energies lay 0.12 eV per atom below measured enthalpies on average without the coupling, and 0.03 below with it.", "The hull is built from a list of measured and predicted phases of these elements, in the same method. Most of those were relaxed by a learned potential and then loosely by DFT, which in a few left the potential's cell as it was.", "The energies of the metals with a U, and of O₂, F₂ and Cl₂, each have a shift that is fitted to measured formation enthalpies.", "A label such as Cr1 counts that element's sites, in the structure's order.", "Our list of phases has no other structure of this formula, so none was compared.", "Its gap is called direct or indirect in the zone of the magnetic cell, which is twice as large as the crystal's primitive cell and folds its bands.", "In our tests on oxides, the gap in r²SCAN with a U missed measured ones by 0.5 eV on average, and was about as often too wide as too narrow.", "With spin–orbit coupling a gap in r²SCAN+U is usually too narrow, so it needn't be nearer the real one than the gap without.", "r²SCAN+U can choose the wrong magnetic order, or give one to a crystal that really has none."], "caution": "Some of these results are doubtful; see the notes after them.", "structure": {"cell": {"a": 5.44, "b": 5.747, "c": 7.147, "alpha": 108.28, "beta": 99.91, "gamma": 106.9}, "sites": [["Bi", "2i", 0.3249, 0.6924, 0.2238], ["Cr", "1a", 0, 0, 0], ["Cr", "1b", 0, 0, 0.5], ["Ge", "2i", 0.3132, 0.6661, 0.7212], ["O", "2i", 0.0445, 0.8888, 0.2288], ["O", "2i", 0.0555, 0.6666, 0.8439], ["O", "2i", 0.2803, 0.3498, 0.5671], ["O", "2i", 0.2982, 0.8575, 0.5674], ["O", "2i", 0.3928, 0.2127, 0.0775]], "relaxed_in": "r²SCAN+U (U = 1 eV on Cr)", "before_relaxation": {"source": "a calculated one from the Alexandria database", "space_group": "C2/c", "cell": {"a": 6.778, "b": 9.139, "c": 7.208, "beta": 113.41}, "sites": [["Bi", "4e", 0, 0.3158, 0.25], ["Cr", "4a", 0, 0, 0], ["Ge", "4e", 0, 0.678, 0.25], ["O", "4e", 0, 0.0804, 0.25], ["O", "8f", 0.108, 0.2095, 0.607], ["O", "8f", 0.1902, 0.4346, 0.9331]]}}, "values": {"formation_energy_eV_per_atom": -1.895, "energy_above_hull_meV_per_atom": 33, "band_gap_eV": 2.26, "gap_is_direct": false, "least_direct_gap_eV": 2.28, "density_g_per_cm3": 7.07, "volume_Å3_per_atom": 12.14, "magnetic_order": "antiferromagnetic", "kind_of_order_is_decided_in_this_method": true, "net_moment_μB_per_formula_unit": 0.0, "formation_energy_with_spin_orbit_eV_per_atom": -1.835, "band_gap_with_spin_orbit_eV": 1.98, "dimensions_of_bonding": 3, "is_polar": false, "nearest_neighbours_Å": {"Ge–O": 1.74, "Cr–O": 1.92, "Bi–O": 2.14}, "neighbours": {"Bi": "8 O at 2.14 to 2.95 Å [1 more O at 3.41 Å]", "Cr1 and Cr2": "6 O at 1.92 to 2.07 Å [CrO₆ octahedron, angles 83 to 97°]", "Ge": "4 O at 1.74 to 1.79 Å [GeO₄ tetrahedron, angles 105 to 116°]", "O1": "2 Cr at 1.92 and 1.94 Å (136° apart) and 1 Bi at 2.14 Å", "O2": "1 Ge at 1.78 Å, 1 Cr at 2.03 Å (Ge–O–Cr 123°) and 2 Bi at 2.31 and 2.79 Å", "O3": "1 Ge at 1.74 Å, 1 Cr at 1.99 Å (Ge–O–Cr 131°) and 1 Bi at 2.52 Å", "O4": "1 Ge at 1.79 Å, 1 Cr at 2.07 Å (Ge–O–Cr 127°) and 2 Bi at 2.39 and 2.56 Å", "O5": "1 Ge at 1.75 Å, 1 Cr at 2.00 Å (Ge–O–Cr 141°) and 2 Bi at 2.78 and 2.95 Å"}, "shortest_distances_of_other_pairs_Å": {"Bi–Ge": 3.3, "Bi–Cr": 3.31, "Cr–Ge": 3.35, "Cr–Cr": 3.57, "Ge–Ge": 3.74, "Bi–Bi": 3.84}, "lowest_mixture_of_other_formulas": [{"formula": "Bi4Ge3O12", "space_group": "I-43d", "share_of_atoms": 0.594, "formation_energy_eV_per_atom": -1.696, "structure_is_from": "the Materials Project"}, {"formula": "Cr2O3", "space_group": "R-3c", "share_of_atoms": 0.312, "formation_energy_eV_per_atom": -2.375, "structure_is_from": "the Materials Project"}, {"formula": "GeO2", "space_group": "P4_2/mnm", "share_of_atoms": 0.094, "formation_energy_eV_per_atom": -1.917, "structure_is_from": "the Materials Project"}], "energy_above_that_mixture_meV_per_atom": 33}, "notes_on_the_results": {"notes": ["The crystal's relaxation began in space group C2/c with 16 atoms in the primitive cell, and didn't keep that symmetry.", "Through its 8 O, Bi shares edges with 3 Bi, 4 Cr and 2 Ge, and corners with 1 Cr and 3 Ge. Through its 6 O, Cr1 shares edges with 4 Bi, and corners with 2 Bi, 2 Cr (Cr–O–Cr 136°) and 4 Ge. Through its 6 O, Cr2 shares edges with 4 Bi, and corners with 2 Cr (Cr–O–Cr 136°) and 4 Ge. Through its 4 O, Ge shares edges with 2 Bi, and corners with 3 Bi and 4 Cr.", "The formation energy is relative to rhombohedral Bi, Cr's fitted energy, diamond Ge and O₂'s fitted energy.", "Occupations of the d shells' natural orbitals, out of 1 for each spin, with U = 1 eV on Cr: Cr1, majority 0.98 × 2, 0.97, 0.31, 0.27 and minority 0.25, 0.21, 0.11, 0.08 × 2; Cr2, majority 0.98 × 2, 0.97, 0.32, 0.26 and minority 0.26, 0.20, 0.12, 0.08, 0.07.", "Its band edges weren't searched for again with spin–orbit coupling, so its gap with that may be too wide."]}, "run_times": {"relaxation_and_ground_state": ["The learned potential PET-OMat, first guess at the structure, which DFT may not use (16 atoms): 15 s on 4 vCPUs (AMD EPYC).", "r²SCAN+U single point, 6 runs (16 atoms): from 12 s (48 k-points, light settings) to 23 s (48 k-points, spin-polarised) on 4 vCPUs (AMD EPYC), summing to 98 s.", "r²SCAN+U single point, 14 runs (spin-polarised): from 7 s (32 atoms, 24 k-points, light settings) to 39 s (32 atoms, 120 k-points) on 16 vCPUs (AMD EPYC), summing to 4.1 min.", "r²SCAN+U relaxation, 3 runs (spin-polarised): from 12 s (16 atoms, 48 k-points, 6 steps) to 51 s (32 atoms, 24 k-points, 9 steps) on 16 vCPUs (AMD EPYC), summing to 91 s.", "r²SCAN+U single point with band energies, 4 runs (32 atoms, spin-polarised): from 19 s (16 k-points, bands at 13 k-points) to 67 s (120 k-points, bands at 108 k-points) on 16 vCPUs (AMD EPYC), summing to 3.2 min.", "r²SCAN+U+SOC single point with band energies (32 atoms, 16 k-points, bands at 13 k-points): 3.5 min on 16 vCPUs (AMD EPYC).", "Together these used 3.4 vCPU-hours."]}}